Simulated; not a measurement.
{"formula": "RuRh6Zn", "space_group": "P4/mmm", "property": "optical response and colour of a metal", "method": {"name": "r²SCAN", "program": "dft", "known_error": "In our tests on 21 metals, its reflectance near 633 nm missed the measured one by 4 percentage points in the median, but by 19 to 28 in copper, TiN and AuAl₂, and in an earlier test by 38 in VN."}, "notes": ["The spectrum is that of independent particles, without local fields or spin–orbit coupling. The free electrons' damping isn't calculated, but taken as 0.1 eV. The transitions between bands are smeared by 0.1 eV, and their lifetimes, which would smooth peaks and dips, are left out.", "A reflectance is a flat surface's at normal incidence, and the colour is that of its mirror reflection in daylight. They and ε are means over polarisations. The film is free-standing and has that mean ε, and the sunlight is AM1.5G. The sphere is far smaller than the wavelength, and a value for a range is a mean over photon energy.", "The lowest plasmon is taken as the first energy at which ε₁ rises through zero with an ε₂ under 2, or under 5 if that zero is sharp. The strongest peak of energy loss can lie far higher. Over 8 eV ε₁ often grazes zero, so the plasmon can be many eV wide, and another zero could have counted. Its energy hasn't been tested against measurement."], "values": {"unscreened_plasma_energy_of_free_electrons_eV": 5.61, "least_unscreened_plasma_energy_over_polarisations_eV": 3.97, "polarisation_of_plasmon_and_onset": "across c", "lowest_plasmon_eV": 8.69, "interband_onset_eV": null, "reflectance_percent": {"450 nm": 74, "550 nm": 78, "633 nm": 80, "650 nm": 80}, "permittivity_at_633_nm": {"ε1": -34, "ε2": 37}, "interband_ε2": {"0.5 eV": 139, "0.75 eV": 108, "1 eV": 94, "1.25 eV": 105, "1.5 eV": 69, "2 eV": 35, "3 eV": 18, "5 eV": 5.0}, "plasmonic_quality_−ε1/ε2_at_633_nm": 0.9, "colour_CIELAB": {"L*": 91, "a*": 1, "b*": 3, "C*": 3}, "sunlight_absorbed_by_an_opaque_piece_percent": 21, "daylight_through_a_10_nm_film_percent": 10, "width_of_hyperbolic_range_eV": 0.0, "absorption_of_a_small_sphere_in_water_um2_per_um3": {"400 to 700 nm": 7.1, "700 to 1350 nm": 1.5}, "mean_interband_ε2_from_800_to_2500_nm": 101}, "structure": {"cell": {"a": 3.79, "c": 7.606}, "sites": [["Ru", "1a", 0, 0, 0], ["Rh", "1c", 0.5, 0.5, 0], ["Rh", "1d", 0.5, 0.5, 0.5], ["Rh", "4i", 0, 0.5, 0.2459], ["Zn", "1b", 0, 0, 0.5]], "relaxed_in": "r²SCAN", "starting_structure": "a calculated one from the Alexandria database"}, "ground_state": {"method": "r²SCAN", "program": "dft", "energy_above_hull_meV_per_atom": 21, "magnetic_order": "none"}, "notes_on_the_results": {"notes": ["The free electrons' plasma energy is 5.61 eV (6.3 across c and 4.0 along c). The plasmon is given for light polarised across c, where the crystal conducts best. With the transitions between bands, the lowest plasmon lies at 8.69 eV, where that polarisation's ε₁ rises through zero and ε₂, with the free electrons' part, is 2.0.", "For light polarised across c, the ε₂ of the transitions between bands is already over 1 at 0.3 eV, the lowest energy that is looked at, so no onset is given. A clear window, in which it stays under 1 just above the plasmon, is looked for only where the plasmon lies under 5 eV.", "The absorption of a small sphere of it in water has no strong, clear peak between 0.5 and 5 eV, but rises to 86 μm² per μm³ by 5 eV. The sphere's plasmon needs ε₁ near −3.5 and a small ε₂.", "From 0.42 eV to 1.25 eV, ε₁ is negative for one polarisation and positive for another. But to count as hyperbolic it has to be larger in size than ε₂ in both, and no such range is 0.05 eV wide. Within that stretch it comes nearest at 1.12 eV, where ε is −22 + 99i across c and 19 + 105i along c."]}, "run_times": {"this_property": ["r²SCAN single point with independent-particle optics (8 atoms, 512 k-points, 138 bands, k·p interpolation between the k-points): 90 s on 4 vCPUs (AMD EPYC)."]}}